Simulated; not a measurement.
{"formula": "Ru", "space_group": "P6_3/mmc", "property": "relaxed structure and ground state", "method": {"name": "BLYP", "program": "dft", "in_general": "The crystal is relaxed with density functional theory in a plane-wave PAW code, using BLYP, a GGA functional, with spin. DFT starts from a learned potential's guess (PET-MAD or PET-OMat) where that lies near the starting structure, and from the starting structure too where the guess goes far. A few collinear magnetic orders are tried wherever a moment survives, and the relaxation keeps the starting symmetry unless such an order lowers it. All this is at 0 K, for perfectly ordered crystals, without zero-point energy, spin–orbit coupling, a Hubbard U or long-range dispersion forces."}, "values": {"volume_Å3_per_atom": 14.42, "density_g_per_cm3": 11.64, "formation_energy_eV_per_atom": 0.0, "band_gap_eV": 0.0, "magnetic_order": "none"}, "structure": {"cell": {"a": 2.767, "c": 4.351}, "sites": [["Ru", "2c", "1/3", "2/3", 0.25]], "relaxed_in": "BLYP", "starting_structure": "a measured one from the Crystallography Open Database", "before_relaxation": {"space_group": "P6_3/mmc", "cell": {"a": 2.706, "c": 4.282}, "sites": [["Ru", "2c", "1/3", "2/3", 0.25]]}}, "measured": ["Measured at an unlisted temperature: a = 2.706 Å and c = 4.282 Å (Zapiski Vserossijskogo Mineralogicheskogo Obshchestva 127, 41, 1998; COD 9017842). The relaxed volume is 6.2% larger."], "notes_on_the_results": {"notes": ["Relaxed Ru: space group P6_3/mmc, 2 atoms in the primitive cell, 14.42 Å³ per atom, 11.64 g/cm³", "Neighbours: Ru has 12 Ru (6 at 2.70 and 6 at 2.77 Å) [anticuboctahedron].", "Formation energy: 0.000 eV per atom, from hcp Ru (space group P6_3/mmc).", "Magnetism: no moments. No lower state came from starting with parallel or opposed spins.", "Band gap (BLYP): none, so it is a metal. The density of states at the Fermi level, averaged over about 0.1 eV, is 0.91 per eV per atom."]}, "run_times": {"this_calculation": ["BLYP single point, 7 runs: from 1 s (2 atoms, 486 k-points, spin-polarised) to 13 s (4 atoms, 1,280 k-points, spin-polarised, light settings) on 4 vCPUs, summing to 37 s.", "BLYP relaxation, 2 runs (2 atoms): 7 s (3,888 k-points, 6 steps) and 8 s (8,640 k-points, 4 steps) on 4 vCPUs (AMD EPYC).", "BLYP single point with band energies (2 atoms, 1,764 k-points, bands at 502 k-points): 3 s on 4 vCPUs (AMD EPYC).", "Together these used 3.7 vCPU-minutes."]}}